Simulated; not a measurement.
{"fragment": "CH2C(CH)O", "formula": "C3H3O", "face": "Ni(111)", "about": "Part of a network of reactions for the thermal atomic layer deposition of Ni on itself. The slab was cut from the crystal at rev-vdW-DF2's lattice (a = 3.497 Å), and is 6.1 Å thick, with its lowest 50% of atoms held. It's a magnet in rev-vdW-DF2, with up to 0.7 μB on an atom, and the learned potentials that proposed its structures take no spin. In rev-vdW-DF2's tests of this slab with Cl, CO and an adatom, a finer k-mesh than the energies' moved an energy of adsorption by up to 0.01 eV (0.8%), a wider cell (where the site was the same) by 0.007 eV (0.4%), and more held layers by 0.01 eV (0.6%), where the percentages are of those energies' mean size. r²SCAN+rVV10 makes the clean slab a stronger magnet than rev-vdW-DF2 does (0.81 μB an atom against 0.65), and can stand apart on it: counted from CH₄ and H₂, it puts a C atom 0.48 eV higher, against at most 0.13 on the pure metals without spin.", "method": "Plane-wave PAW DFT. rev-vdW-DF2 made the structures and vibrations, from starts that learned potentials proposed, and r²SCAN+rVV10, optB88-vdW and RPBE are single points on those structures. optB88-vdW is close kin to rev-vdW-DF2, so their agreement shows little, and RPBE has no dispersion, so it binds large fragments too weakly. A star marks what is adsorbed. Each fragment is alone in its cell on a clean face, where a film that grows is crowded and rough. Energies are electronic, with no zero-point energy unless they say so. The slab is Ni64, with its lowest 32 atoms held, in a cell of 0.85 nm² by 22.5 Å, with a dipole correction. Its k-mesh is 2×2 shifted for structures and 3×3 shifted for energies, which are extrapolated from a Gaussian smearing of 0.2 eV. Each energy had a search for lower electronic states. rev-vdW-DF2's also tested for a magnet, and the other methods have spin only where it found one. Free molecules and solids were relaxed in rev-vdW-DF2 too, in cells and meshes of their own, and each method has one cutoff for them and the slab. Atoms count as bonded within 1.22 times the sum of their covalent radii plus 0.1 Å, and hollows of different stacking aren't told apart. Wavenumbers are with the slab held still, so by the reduced mass the stretch of a bond to one of its atoms is too low, by up to about half where that atom is much the lighter.", "search": "The learned potential PET-MAD relaxed 112 starts, which were made by docking it at random sites. It then tried 64 changes to the lowest. Another learned potential relaxed 144 more starts. DFT relaxed 5 of the proposed structures.", "known_errors": ["Against 9 binding energies of H, O and small molecules on Ru, Rh and Ir, derived from measurements, the mean absolute error was 0.33 eV (29% of the mean size) in rev-vdW-DF2, 0.49 (43%) in r²SCAN+rVV10, 0.33 (29%) in optB88-vdW and 0.29 (25%) in RPBE. In rev-vdW-DF2, all of them were too strong. RPBE's error is mostly that of NH₃ and two alkanes, which it binds too weakly or not at all. In rev-vdW-DF2, 7 differences between them of over 0.2 eV (0.61 on average) were 25% off, and 100% had the right sign. So rev-vdW-DF2 missed our pass mark (0.2 eV and 25%, with differences under 50% off and 85% right in sign). Trends between faces are barely tested. No measured case had a halogen, a precursor or a large ligand, or was on Mo or a compound.", "A random 75 early fragments were searched again, about three times as hard and from another seed. In rev-vdW-DF2 that found a state over 0.1 eV lower (3% of a mean formation energy) in 6 of them, by at most 0.8 eV. The larger ones among them had had about 50 to 65 starts on PET-MAD, where later ones have 112."], "first_starts_that_became_something_else_on_PET-MAD": {"CH2CHCO*": 1, "CHCH2CO*": 1, "cyclo[C(O)CH2CH]*": 1}, "formation_energy_eV": {"reaction": "3 CH4(g) + H2O(g) → CH2C(CH)O* + 5.5 H2(g)", "rev-vdW-DF2": 3.65, "r²SCAN+rVV10": 3.85, "optB88-vdW": 3.65, "RPBE": 5.24, "range": "1.59 eV, 39% of their mean size (0.20 eV without RPBE)", "signs": "agree"}, "in_rev-vdW-DF2": {"bonded": "C to 3 Ni; C to 1 Ni (×2); O to 2 Ni", "bonds_to_the_slab_Å": {"C1–Ni(s)": [1.92, 1.99, 2.16], "C3–Ni(s)": [1.96], "C4–Ni(s)": [2.1], "O7–Ni(s)": [1.97, 2.06]}, "own_bonds_Å": {"C1–H2": 1.11, "C1–C3": 1.48, "C3–C4": 1.46, "C4–H5": 1.1, "C4–H6": 1.1, "C3–O7": 1.35}, "bader_charge_e": -0.91, "bader_charges_e": {"C1": -0.38, "H2": 0.05, "C3": 0.5, "C4": -0.15, "H5": 0.06, "H6": 0.04, "O7": -1.03}, "work_function_eV": {"clean": 5.33, "with_it": 4.95}, "d_band_centre_of_the_bonded_atoms_when_clean_eV": -1.46, "moment_of_the_cell_μB": {"clean": 41.45, "with_it": 40.41}, "largest_move_of_a_slab_atom_Å": 0.22, "wavenumbers_cm-1": "144 182 223 312 322 405 502 525 569 633 657 825 894 956 989 1188 1200 1385 2821 2966 3049", "poses_and_their_eV_above_it_on_the_structures_mesh": [["C to 3 Ni; C to 1 Ni (×2); O to 2 Ni", 0.0], ["C to 3 Ni; C to 1 Ni (×2); O to 1 Ni", 0.07], ["C to 3 Ni; C to 1 Ni (×2); O to 1 Ni", 0.08], ["C to 2 Ni (×2); C to 1 Ni; O to 2 Ni", 0.17]], "structure_Å": "C1 0.00 0.00 1.41; H2 0.73 0.53 2.07; C3 -0.19 -1.43 1.73; C4 0.91 -2.35 2.02; H5 0.61 -3.26 2.57; H6 1.82 -1.87 2.41; O7 -1.42 -1.98 1.60; Ni(s) 1.40 0.96 0.06; Ni(s) -1.09 0.95 0.15; Ni(s) 0.26 -1.19 -0.16; Ni(s) 1.40 -3.28 0.22; Ni(s) -1.14 -3.35 0.07; Ni(s) -2.38 -1.18 0.07"}, "run_times": ["a search for a fragment's poses with the learned potential PET-MAD (71 atoms): 332 s on 16 vCPUs (AMD EPYC).", "relaxations with a learned potential, and not DFT (71 atoms): 7 s on one shared H100.", "rev-vdW-DF2 relaxation of a slab, 6 runs (64 to 71 atoms): 78 to 227 s each on 16 vCPUs (AMD EPYC, Intel Xeon).", "rev-vdW-DF2 single point on a slab, with a search for lower electronic states, 4 runs (64 to 71 atoms): 145 to 286 s each on 16 vCPUs (AMD EPYC, Intel Xeon).", "r²SCAN+rVV10 single point on a slab, with a search for lower electronic states, 2 runs (64 to 71 atoms): 447 to 550 s each on 16 vCPUs (AMD EPYC, Intel Xeon).", "optB88-vdW single point on a slab, with a search for lower electronic states, 2 runs (64 to 71 atoms): 155 to 158 s each on 16 vCPUs (AMD EPYC).", "RPBE single point on a slab, with a search for lower electronic states, 2 runs (64 to 71 atoms): 116 to 316 s each on 16 vCPUs (AMD EPYC, Intel Xeon).", "rev-vdW-DF2 force constants of an adsorbate by finite differences in the DFT code, 2 runs (71 atoms): 533 to 1,149 s each on 16 vCPUs (AMD EPYC, Intel Xeon)."]}